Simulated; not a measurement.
{"material": "amorphous SiO₂/largely crystalline HfO₂ with an oxide layer of 50% Ga and 50% Yb", "family": "dipole layers between amorphous silica and largely crystalline hafnia", "design": {"dopant": "Ga", "codopant": "Yb", "share": 50}, "added_cations_1e14_per_cm2": {"Ga": 3.63, "Yb": 3.63}, "method": "Learned potentials made this structure. NEP89 quenched the two films, and PET-MAD relaxed them, and then, with every mass set to 25 u, melted the middle of the stack at 5000 K, held it at 3200 K for 4.5 ps, cooled it to 1400 K in 9 ps and then to 100 K, and relaxed it. r²SCAN in VASP at 420 eV (PAW, Γ point, dipole correction) then relaxed it for up to 12 steps, towards 0.12 eV/Å. Atoms tagged 0 stayed where the potentials put them, and those tagged 2 moved as one body. A threshold shift is the vacuum step of a blank, which is the same stack with a layer of HfO₂, less this stack's. The learned potential is poor for open 4f shells, so it melted Lu in place of Yb, and only the DFT relaxation tells the two apart. There Yb is trivalent, with its 4f electrons held in the core, so their levels are left out of the gap. Our DFT code has no PAW file of Eu, Gd or Yb with 4f in the core, so VASP calculated these cells. The undoped ones are our DFT code's.", "check_against_measurements": "This method missed its check: for six elements, differences between mean shifts were 0.32 V off, where 0.25 was allowed and predicting no change gives 0.44. That supports a large change's direction, and not its size. The other quantities are unchecked. No measured shift was compared for Ga. No measured shift was compared for Yb.", "limits": "There is no silicon channel, gate metal or fixed charge, and the layer was put at the interface by hand. The potentials have no explicit long-range electrostatics. PET-MAD's energies favour large dipoles more than r²SCAN's do, so it probably exaggerates differences between layers. The slab's free faces can set its gap. The melt's height is fixed by an assumed volume for each oxide, which the added thickness mostly repeats.", "note": "This is one small glass. Its step scatters from glass to glass by 0.6 to 1.2 V, depending on the layer, so only the mean of many is a prediction. A state's shares are of its weight inside VASP's PAW spheres, and another division would give other shares.", "zero_of_the_shifts": "The blank only adds HfO₂ to HfO₂, which should shift nothing, yet its vacuum step lies 0.26 ± 0.05 V from that of the stack with no layer, for an unknown cause. So the zero of these shifts is unsure by about that much, and those from the blank were mostly more negative than the measured ones.", "threshold_shift_of_all_cells_V": {"mean": 0.029, "standard_error": 0.077, "cells": 128, "mean_from_the_stack_with_no_layer": 0.294}, "r2SCAN": {"vacuum_step_hafnia_less_silica_eV": -1.995, "slab_gap_eV": 4.139, "highest_filled_state_shares": {"O": 0.93, "Si": 0.0, "Hf": 0.05, "Yb": 0.02, "Ga": 0.0}, "lowest_empty_state_shares": {"O": 0.23, "Si": 0.0, "Hf": 0.65, "Yb": 0.07, "Ga": 0.05}, "threshold_shift_V": 0.905, "largest_force_left_eV_per_angstrom": 0.185, "dopants": {"Ga": {"effective_coordination_number": 3.63, "oxygen_bond_angstrom": 1.84, "share_of_its_oxygens_on_Si": 0.38, "share_of_its_oxygens_on_Hf": 0.46}, "Yb": {"effective_coordination_number": 5.49, "oxygen_bond_angstrom": 2.243, "share_of_its_oxygens_on_Si": 0.2, "share_of_its_oxygens_on_Hf": 0.8}}, "Si_O_Si_bridges": 44, "oxygens_on_one_Si": 8, "O_O_bonds": 0}, "structure_from_the_learned_potentials": {"cell_angstrom": [10.5, 10.5, 29.0], "elements": "O O O Si O O Si Si O O O O O O Si O O Si Si O O O Si O O Si Si Si Si O O O Si Si O O O O O O O O O Si O Si O O O O O O Si Si Si O Si O Si O Si O O Si O Si Si O O O O O O O Hf Hf O O O Hf O O O Hf O Hf Hf O O O O Hf O Hf O O Hf O Hf O Hf O O Hf O Hf O O O O O O Hf O O O O Hf Hf Hf O O O O O Hf O Hf O O O Hf Hf Hf O O Hf O Hf O O O O O O Yb O O O O O Ga Yb O Yb Ga Ga O O O Ga Yb O O", "tags": "01010100010011000111100111110000001010000111001100110011100000001111001121211112211112222111111121111222212212222111221122211112121121122122112111111111111111111111", "positions_angstrom": [[1.491, 1.993, 8.834], [2.149, 4.242, 10.16], [9.067, 2.102, 5.328], [5.503, 8.07, 13.208], [9.126, 8.83, 7.486], [9.201, 9.111, 11.866], [10.117, 4.784, 8.21], [3.852, 3.66, 6.497], [1.049, 8.034, 7.553], [5.169, 8.689, 9.933], [8.272, 7.332, 5.486], [5.706, 0.946, 8.055], [7.198, 2.171, 9.792], [0.516, 10.066, 8.995], [5.2, 6.271, 7.112], [8.322, 10.027, 5.291], [3.523, 3.583, 8.057], [0.718, 0.92, 9.853], [1.966, 4.44, 11.749], [0.401, 4.115, 12.132], [7.51, 7.62, 10.578], [2.605, 4.09, 5.585], [10.39, 8.672, 8.488], [9.743, 1.342, 10.375], [9.412, 6.32, 11.833], [7.175, 2.717, 11.315], [6.559, 8.916, 10.645], [9.608, 4.765, 11.355], [1.323, 4.971, 5.959], [8.034, 4.657, 5.682], [4.728, 7.453, 6.106], [4.507, 6.543, 8.559], [7.152, 0.854, 8.806], [3.943, 8.838, 6.402], [2.78, 7.709, 10.262], [4.949, 4.838, 6.407], [9.955, 4.749, 9.784], [9.481, 3.463, 7.506], [6.614, 1.457, 5.609], [8.233, 0.871, 7.587], [0.058, 4.29, 5.22], [7.304, 10.136, 9.873], [8.982, 0.407, 18.541], [3.968, 7.929, 9.195], [1.112, 4.947, 7.588], [1.286, 8.006, 5.94], [8.271, 3.886, 11.606], [3.794, 2.234, 10.242], [4.82, 10.1, 5.975], [6.773, 6.34, 7.373], [5.704, 3.271, 11.719], [10.039, 7.746, 9.754], [9.26, 3.594, 5.889], [5.319, 1.043, 6.465], [2.72, 2.985, 9.293], [2.025, 8.457, 12.79], [4.242, 2.49, 11.782], [9.29, 6.03, 7.57], [9.034, 8.709, 5.861], [0.013, 8.662, 5.212], [8.076, 6.075, 6.489], [2.578, 8.879, 5.552], [1.52, 6.485, 5.463], [8.101, 0.973, 5.964], [6.235, 9.249, 12.244], [2.83, 7.43, 11.859], [9.075, 7.727, 11.054], [10.067, 1.158, 13.258], [3.565, 8.89, 7.981], [4.25, 2.17, 6.069], [4.428, 1.156, 12.604], [4.382, 7.378, 12.302], [6.996, 5.393, 23.082], [1.621, 0.695, 11.209], [4.284, 5.63, 23.182], [8.765, 8.8, 15.738], [3.744, 9.281, 18.011], [9.909, 8.792, 17.368], [8.338, 4.293, 14.603], [4.401, 1.727, 23.221], [8.308, 0.278, 23.224], [0.956, 10.121, 19.702], [5.043, 4.785, 18.173], [9.149, 8.875, 19.256], [1.454, 1.453, 17.457], [7.066, 7.32, 22.395], [1.502, 3.586, 21.612], [5.362, 7.343, 23.614], [0.082, 3.51, 23.201], [0.346, 5.402, 17.767], [10.494, 7.428, 19.667], [0.206, 1.389, 18.877], [2.195, 1.12, 14.493], [4.046, 8.139, 16.241], [8.333, 1.412, 20.936], [9.497, 2.994, 18.854], [9.658, 9.1, 23.017], [2.587, 7.176, 20.238], [4.975, 9.149, 19.538], [6.317, 2.274, 17.664], [7.696, 2.044, 19.034], [8.124, 8.078, 23.788], [8.411, 6.203, 21.25], [9.274, 5.13, 22.775], [5.791, 1.977, 21.788], [9.626, 4.992, 16.113], [2.815, 2.137, 22.139], [4.994, 5.417, 21.367], [3.106, 6.685, 17.737], [2.43, 5.043, 22.618], [3.079, 0.019, 23.381], [8.583, 9.034, 21.306], [6.486, 3.899, 21.633], [5.971, 7.86, 16.773], [3.598, 9.745, 20.98], [0.642, 5.964, 15.149], [10.357, 6.79, 23.261], [4.274, 8.957, 22.851], [3.784, 5.695, 19.508], [5.28, 3.353, 16.407], [4.731, 3.677, 23.696], [5.592, 0.038, 23.341], [8.119, 3.317, 22.68], [10.177, 8.754, 14.501], [7.247, 3.864, 19.905], [6.495, 6.239, 17.774], [2.521, 4.206, 19.973], [9.485, 1.822, 22.558], [8.413, 6.783, 15.671], [0.306, 0.372, 23.168], [5.361, 7.177, 19.323], [1.368, 7.77, 14.558], [6.928, 0.137, 21.715], [9.436, 5.65, 19.289], [3.232, 6.714, 15.078], [2.977, 7.37, 23.077], [1.788, 0.241, 21.648], [8.031, 7.296, 18.842], [1.394, 6.848, 21.87], [5.899, 8.791, 21.448], [0.518, 1.846, 20.981], [0.095, 5.078, 21.096], [0.936, 8.816, 21.984], [6.452, 0.031, 19.628], [7.558, 1.469, 12.397], [5.919, 0.506, 13.877], [6.627, 6.997, 13.532], [2.19, 5.972, 12.181], [6.158, 2.329, 14.93], [8.243, 5.071, 17.67], [3.203, 3.382, 16.139], [7.199, 5.738, 14.644], [8.632, 2.113, 14.57], [10.443, 3.094, 15.671], [1.69, 8.395, 18.405], [1.664, 2.201, 15.835], [1.374, 0.946, 12.959], [3.045, 3.444, 12.464], [4.949, 8.997, 14.454], [5.992, 5.18, 15.908], [9.131, 0.425, 11.833], [2.279, 5.305, 16.409], [7.884, 0.017, 15.057], [2.014, 8.707, 16.18]]}, "structure_after_r2SCAN": {"cell_angstrom": [10.5, 10.5, 29.0], "elements": "O O O Si O O Si Si O O O O O O Si O O Si Si O O O Si O O Si Si Si Si O O O Si Si O O O O O O O O O Si O Si O O O O O O Si Si Si O Si O Si O Si O O Si O Si Si O O O O O O O Hf Hf O O O Hf O O O Hf O Hf Hf O O O O Hf O Hf O O Hf O Hf O Hf O O Hf O Hf O O O O O O Hf O O O O Hf Hf Hf O O O O O Hf O Hf O O O Hf Hf Hf O O Hf O Hf O O O O O O Yb O O O O O Ga Yb O Yb Ga Ga O O O Ga Yb O O", "tags": "01010100010011000111100111110000001010000111001100110011100000001111001121211112211112222111111121111222212212222111221122211112121121122122112111111111111111111111", "positions_angstrom": [[1.491, 1.993, 8.834], [2.198, 4.235, 10.179], [9.067, 2.102, 5.328], [5.652, 7.908, 13.14], [9.126, 8.83, 7.486], [9.211, 9.028, 11.869], [10.117, 4.784, 8.21], [3.852, 3.66, 6.497], [1.049, 8.034, 7.553], [5.207, 8.686, 9.901], [8.272, 7.332, 5.486], [5.706, 0.946, 8.055], [7.219, 2.147, 9.805], [0.494, 10.079, 8.952], [5.2, 6.271, 7.112], [8.322, 10.027, 5.291], [3.523, 3.583, 8.057], [0.752, 0.895, 9.839], [2.024, 4.418, 11.77], [0.458, 4.093, 12.138], [7.557, 7.564, 10.49], [2.605, 4.09, 5.585], [10.39, 8.672, 8.488], [9.8, 1.342, 10.402], [9.432, 6.264, 11.824], [7.236, 2.66, 11.338], [6.617, 8.866, 10.581], [9.658, 4.71, 11.357], [1.323, 4.971, 5.959], [8.034, 4.657, 5.682], [4.728, 7.453, 6.106], [4.507, 6.543, 8.559], [7.152, 0.854, 8.806], [3.943, 8.838, 6.402], [2.817, 7.704, 10.27], [4.949, 4.838, 6.407], [9.981, 4.718, 9.784], [9.481, 3.463, 7.506], [6.614, 1.457, 5.609], [8.233, 0.871, 7.587], [0.058, 4.29, 5.22], [7.345, 10.112, 9.841], [9.272, 0.089, 18.402], [3.986, 7.934, 9.187], [1.112, 4.947, 7.588], [1.286, 8.006, 5.94], [8.328, 3.827, 11.616], [3.819, 2.221, 10.253], [4.82, 10.1, 5.975], [6.773, 6.34, 7.373], [5.77, 3.228, 11.743], [10.089, 7.726, 9.75], [9.26, 3.594, 5.889], [5.319, 1.043, 6.465], [2.739, 2.971, 9.301], [2.23, 8.471, 12.812], [4.303, 2.456, 11.789], [9.29, 6.03, 7.57], [9.034, 8.709, 5.861], [0.013, 8.662, 5.212], [8.076, 6.075, 6.489], [2.578, 8.879, 5.552], [1.52, 6.485, 5.463], [8.101, 0.973, 5.964], [6.328, 9.139, 12.2], [2.942, 7.394, 11.846], [9.104, 7.66, 11.031], [10.209, 0.96, 13.247], [3.565, 8.89, 7.981], [4.25, 2.17, 6.069], [4.536, 1.106, 12.592], [4.507, 7.244, 12.232], [7.33, 5.086, 22.934], [1.7, 0.574, 11.14], [4.618, 5.323, 23.034], [8.973, 8.601, 15.663], [4.014, 8.986, 17.944], [10.183, 8.488, 17.236], [8.589, 4.097, 14.533], [4.735, 1.42, 23.074], [8.642, -0.029, 23.076], [1.217, 9.799, 19.57], [5.412, 4.511, 18.069], [9.501, 8.605, 19.132], [1.758, 1.235, 17.389], [7.4, 7.013, 22.248], [1.836, 3.279, 21.465], [5.697, 7.036, 23.467], [0.416, 3.203, 23.053], [0.644, 5.179, 17.648], [10.822, 7.134, 19.572], [0.481, 1.089, 18.768], [2.363, 0.827, 14.438], [4.3, 7.88, 16.169], [8.681, 1.086, 20.793], [9.768, 2.66, 18.687], [9.993, 8.793, 22.869], [2.928, 6.861, 20.111], [5.304, 8.848, 19.403], [6.662, 2.02, 17.487], [7.981, 1.714, 18.888], [8.459, 7.771, 23.641], [8.745, 5.896, 21.103], [9.608, 4.823, 22.628], [6.126, 1.67, 21.641], [9.885, 4.79, 16.013], [3.149, 1.83, 21.992], [5.329, 5.11, 21.219], [3.438, 6.38, 17.609], [2.764, 4.736, 22.471], [3.413, -0.288, 23.233], [8.918, 8.727, 21.159], [6.82, 3.592, 21.486], [6.228, 7.681, 16.717], [3.924, 9.44, 20.84], [0.863, 5.785, 15.065], [10.692, 6.483, 23.114], [4.608, 8.65, 22.703], [4.135, 5.394, 19.376], [5.555, 3.159, 16.34], [5.066, 3.37, 23.548], [5.926, -0.269, 23.194], [8.453, 3.01, 22.532], [10.377, 8.531, 14.428], [7.53, 3.498, 19.762], [6.83, 6.028, 17.638], [2.873, 3.916, 19.849], [9.82, 1.515, 22.41], [8.594, 6.58, 15.615], [0.641, 0.065, 23.021], [5.685, 6.882, 19.204], [1.585, 7.587, 14.514], [7.262, -0.17, 21.568], [9.759, 5.401, 19.176], [3.459, 6.514, 14.962], [3.312, 7.063, 22.929], [2.122, -0.066, 21.5], [8.344, 7.06, 18.731], [1.728, 6.54, 21.722], [6.233, 8.484, 21.3], [0.856, 1.548, 20.837], [0.423, 4.761, 20.951], [1.27, 8.509, 21.837], [6.734, -0.227, 19.503], [7.645, 1.383, 12.377], [6.053, 0.357, 13.796], [6.784, 6.836, 13.444], [2.225, 5.971, 12.206], [6.41, 2.164, 14.841], [8.546, 4.832, 17.587], [3.488, 3.151, 16.034], [7.436, 5.547, 14.508], [8.812, 1.898, 14.582], [10.719, 2.919, 15.599], [1.997, 8.061, 18.325], [1.922, 1.977, 15.755], [1.509, 0.591, 12.922], [3.123, 3.431, 12.475], [5.121, 8.813, 14.41], [6.244, 4.989, 15.802], [9.202, 0.344, 11.809], [2.524, 5.065, 16.265], [8.05, -0.202, 15.001], [2.266, 8.444, 16.139]]}, "run_times": ["melt and quench of 2 cells with the learned potential PET-MAD, 64 runs (164 atoms): 2,583 to 5,877 s each on 4 vCPUs (AMD EPYC, Intel Xeon).", "r²SCAN relaxation in VASP, 128 runs (164 atoms): 961 to 6,635 s each on 16 vCPUs (AMD EPYC, Intel Xeon).", "HSE06 single point in VASP, 4 runs (164 atoms): 1,147 to 1,885 s each on 16 vCPUs (AMD EPYC, Intel Xeon)."]}